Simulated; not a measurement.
{"film": "amorphous Sc₂O₃", "guest": "Y", "method": "Plane-wave PAW DFT in our DFT code, at Γ, in fixed periodic cells with one added atom of the guest. Many starts were proposed by a learned potential, and r²SCAN found every structure here, with a cutoff of 330 eV, coarse grids and a held total spin. Energies are single points at those structures, with a free spin and the program's search for lower electronic states, in r²SCAN, r²SCAN+rVV10 and PBEsol at 570 eV, and in HSE06 and DD-PBE0 at 510 eV. (The cutoffs are smooth, and the program's warnings quote their upper ends, 10% higher.) Another method may prefer another site, spin or path than r²SCAN's. DD-PBE0 is PBE0 with 1/ε∞ of exact exchange, here 0.23. A full shell with a wide gap was tested for a magnetic state only in r²SCAN. There is no spin–orbit coupling, and no thermal or zero-point term. A cell's highest filled and lowest empty Kohn–Sham levels are given where they lie at the guest, shifted for its images, which can put them outside the gap.", "cells": "The film is modelled by 6 periodic cells, with no surface, which were chosen from 11 for a low energy and a wide gap. First the learned potential PET-MAD-S 1.6 quenched them from the melt at a median rate of about 300 K/ps, with springs to keep hot anions from pairing. r²SCAN, in an earlier build of our DFT code, then aged each by keeping whichever of over 100 local disturbances lowered it, and r²SCAN+rVV10 relaxed it to zero stress. This record uses 2 of them.", "check_against_measurements": "We found no measured energy of solution or charge level to check these against. Ten ions' bonds in silica, two silicate glasses and As₂Se₃ were a mean of 3.7% from those in X-ray absorption, and mostly too long, which missed our mark of 3%. The measured ions have compensating charges nearby, which these lack, and six are in a glass of another composition.", "known_errors": "Cells scatter by a median 0.14 eV, and in 10 trials another seed's first search moved the stablest energy by a mean of 0.15 eV (each about 6% of a typical one), and at worst by 0.65 eV. In cells four times as large, 9 energies at charge +1 moved by a mean of 0.02 eV (about 1%), 16 at +2 by 0.10 eV (2%), and 10 at higher charges by 0.25 eV (5%), and at worst by 0.53 eV. About a tenth of charged sites have a potential that is centred away from the guest, and can be further off. VASP's r²SCAN, at the same structures, differed from 21 energies of solution by a mean of 0.04 eV (1.5%). A search twice as hard found a site over 0.1 eV lower for 16 of 81 charges, and ended that much higher for 3. Real films have rarer and deeper sites, and other defects, than a few small cells do, and their density may differ.", "film_alone": {"atoms_in_a_cell": {"O": 63, "Sc": 42}, "density_g_per_cm3": 3.88, "r²SCAN_permittivity_at_Γ_as_a_median_of_three_cells": {"static": 20.17, "optical": 4.29}, "gap_at_Γ_eV": {"r²SCAN": 4.35, "r²SCAN+rVV10": 4.34, "PBEsol": 3.83, "HSE06": 5.58, "DD-PBE0": 6.14}}, "definitions": "An energy of solution is that of moving one atom from its own crystal (hcp Y, relaxed in each semilocal method on a dense mesh), or from the vacuum, to the lowest site found in a cell. Any electrons go to or from the middle of that method's gap. A real contact sets another Fermi level, and each eV higher adds the charge × 1 eV, so a negative energy needn't mean that the metal dissolves. A charge is the whole cell's, and needn't be the guest's oxidation state. Its images are corrected by Kumagai and Oba's scheme. Charges from 0 to +3 were tried. A learned potential relaxed over 100 starts in a cell, in its voids and its bonds, and at each charge r²SCAN relaxed the lowest few and some others. In cell 1 r²SCAN also started from low sites found there for In, Re and Au. In cell 2 r²SCAN also started from low sites found there for Ga, La and Pt. The guest replaces no atom, so a slow reaction with the film could end lower. A charge has values only if r²SCAN leaves no loose electron, hole or spin in the film in at least half of the cells, though the film's own bonds may take up or give a pair of electrons. A level under 0 or over the gap lies in a band. Two of the film's atoms count as bonded up to 0.33 Å over their covalent radii's sum, unless both are Si, Ge, B or P and they share two or more N, O or C neighbours. A bond is listed as broken or made only if their distance also changes by over 0.5 Å, and a metal's contacts with metals, Si or Ge aren't listed.", "stablest_charge_at_mid-gap": {"r²SCAN": "+3", "r²SCAN+rVV10": "+3", "PBEsol": "+3", "HSE06": "+3", "DD-PBE0": "+3"}, "its_mean_energy_of_solution_eV": {"from_its_crystal": {"r²SCAN+rVV10": -5.74, "PBEsol": -5.37}, "from_the_free_atom": {"r²SCAN+rVV10": -10.07, "PBEsol": -9.98, "HSE06": -9.69, "DD-PBE0": -9.66}}, "references'_moments_μB": {"the_free_atom": 1.0, "an_atom_of_its_crystal": {"r²SCAN": 0.7, "r²SCAN+rVV10": 0.6, "PBEsol": 0.0}}, "methods_agree_on": {"the_sign_from_its_crystal": true, "the_sign_from_the_free_atom": true}, "by_charge": {"+3": {"mean_from_its_crystal_eV": {"r²SCAN+rVV10": -5.74, "PBEsol": -5.37}, "mean_from_the_free_atom_eV": {"r²SCAN+rVV10": -10.07, "PBEsol": -9.98, "HSE06": -9.69, "DD-PBE0": -9.66}, "r²SCAN_lowest_sites": {"cell 1": {"charge_correction_in_that_eV": 0.57, "film's_bonds_changed": {"broken": {"Sc–O": 11}, "made": {"Sc–O": 8}}, "neighbours_Å": "O 2.22, O 2.23, O 2.30, O 2.32, O 2.36, O 2.47, O 2.63", "guest's_Bader_charge_e": 2.21, "cell's_moment_μB": 0, "atoms_within_3.6_Å_of_the_guest_xyz": "O 0.23 -1.06 -1.94; O -0.27 -1.10 1.92; O 1.19 1.60 1.13; O 1.79 0.95 -1.13; O -2.30 -0.44 -0.30; O 2.08 -1.29 0.34; O -0.87 2.23 -1.10; Sc 1.12 2.76 -0.65; Sc 1.45 -2.57 -1.25; Sc 3.10 0.51 0.67; O 0.00 -3.22 0.08; Sc -2.47 1.03 -1.81; Sc -1.88 -2.36 1.39; Sc 1.82 -0.04 -2.84; Sc -1.10 0.38 3.18; O -1.99 1.88 2.00; Sc 1.54 -2.39 1.96"}, "cell 2": {"from_its_crystal_eV": -5.77, "charge_correction_in_that_eV": 0.76, "film's_bonds_changed": {"broken": {"Sc–O": 32}, "made": {"Sc–O": 31}}, "neighbours_Å": "O 2.20, O 2.21, O 2.28, O 2.29, O 2.35, O 2.81, O 2.81", "guest's_Bader_charge_e": 2.25, "cell's_moment_μB": 0, "atoms_within_3.6_Å_of_the_guest_xyz": "O 1.08 1.57 1.10; O -1.53 1.28 -0.96; O 0.67 -1.48 -1.61; O 0.08 -2.03 1.06; O -0.87 0.20 2.17; O -2.11 -1.65 -0.85; O 1.23 1.34 -2.14; Sc 0.42 -1.33 2.85; Sc 1.86 -0.46 -2.73; Sc -2.45 -0.06 -2.42; Sc -2.64 2.24 0.66; Sc -0.82 -2.67 -2.15; Sc -0.46 2.53 -2.46; Sc -1.72 -3.01 0.89"}}}}, "charges_with_no_value": {"0": "In r²SCAN an electron lies in the film, away from the guest, in most or all of the cells.", "+1": "In r²SCAN an electron lies in the film, away from the guest, in most or all of the cells.", "+2": "In r²SCAN an electron lies in the film, away from the guest, in most or all of the cells."}, "run_times": ["the guest's starting places, by geometry alone, 2 runs: 6 to 7 s each on 4 vCPUs (AMD EPYC 9755).", "relaxations with a learned potential, and not DFT, 16 runs (106 atoms): 5 to 23 s each on one shared H100.", "relaxations at each charge, in r²SCAN at the searches' cutoff, in our DFT code, 2 runs (106 atoms): 47 to 54 s each on one H100.", "relaxations at each charge, in r²SCAN at the searches' cutoff, in our DFT code, 4 runs (106 atoms): 1 to 173 s each on 4 vCPUs (AMD EPYC 9755).", "single points in r²SCAN, then r²SCAN+rVV10, then PBEsol, with the search for lower states, in our DFT code, 4 runs (105 to 106 atoms): 90 to 178 s each on 8 vCPUs (AMD EPYC, AMD EPYC 9755).", "single points in HSE06, then DD-PBE0, with the search for lower states, in our DFT code, 2 runs (105 atoms): 17 to 23 s each on one H200.", "relaxations of the film with the guest taken out, in r²SCAN at the searches' cutoff, in our DFT code, 2 runs (105 atoms): 95 to 251 s each on 4 vCPUs (AMD EPYC 9755).", "single points in r²SCAN, with the search for lower states, in our DFT code, 2 runs (105 atoms): 88 to 96 s each on 8 vCPUs (AMD EPYC 9755).", "single points in HSE06, then DD-PBE0, with the search for lower states, in our DFT code, 2 runs (106 atoms): 15 to 24 s each on one H100.", "the free atom in r²SCAN, in our DFT code (1 atoms): 145 s on 8 vCPUs (AMD EPYC).", "the free atom in r²SCAN+rVV10, in our DFT code (1 atoms): 207 s on 8 vCPUs (AMD EPYC).", "the free atom in PBEsol, in our DFT code (1 atoms): 84 s on 8 vCPUs (AMD EPYC).", "the free atom in HSE06, in our DFT code (1 atoms): 171 s on 8 vCPUs (AMD EPYC).", "the free atom in DD-PBE0, in our DFT code (1 atoms): 162 s on 8 vCPUs (Intel Xeon).", "the guest's own crystal, relaxed in r²SCAN, in our DFT code (2 atoms): 64 s on 8 vCPUs (AMD EPYC).", "the guest's own crystal, relaxed in r²SCAN+rVV10, in our DFT code (2 atoms): 63 s on 8 vCPUs (AMD EPYC).", "the guest's own crystal, relaxed in PBEsol, in our DFT code (2 atoms): 26 s on 8 vCPUs (AMD EPYC)."]}